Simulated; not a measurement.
{"formula": "RbIn5S8", "space_group": "C2/m", "property": "orbital make-up of the electronic states", "method": {"name": "r²SCAN, with Löwdin's projections of the states", "program": "our DFT code", "known_error": "In our tests on 61 crystals, our DFT code and VASP agreed within 0.05 eV on a centre and 1 point on a share nine times in ten, but another choice of orbitals often changes a share by 10 to 60% of itself, and typically moves a centre by 0.1 eV, or by 0.3 for an early metal's d and 0.7 for a metal's p."}, "notes": ["Our DFT code projects the states on free atoms' orbitals, made orthogonal by Löwdin's method, and our own script averages over energy, so counts and shares are approximate.", "A shell's centre is the mean energy of the middle 80% of its filled states, over all its element's atoms, and its marks are the means around their 10% and 90% points. Its count includes its share of the bonds, so a formally empty shell has one too.", "Energies are from the valence-band top, and states are counted down to −17 eV. A shell may have gaps between its marks, so its centre is a mean and needn't be a level. Weight in a distant band can pull a mark far out, and the centre too.", "The shares of the highest filled and the lowest empty state are means over any states that are degenerate with them. Those within 0.3 eV can differ, since a flatter band nearby can outweigh that state.", "The rest of the states lies in shells that aren't named, such as most elements' outer s, or in no orbital, as between the atoms. Most metals' empty p shells aren't projected on, so their neighbours' counts and shares take in part of that weight.", "These states are calculated without spin–orbit coupling, which would split In 5p and Rb 4p.", "The remaining notes are on the crystal's structure and ground state.", "The gap in r²SCAN is typically 20 to 30% too narrow, by our tests."], "values": {"filled_shells": {"Rb 4p": {"electrons_per_atom": 6.0, "centre_eV": -10.28, "lower_mark_eV": -10.5, "upper_mark_eV": -10.2}, "In 5s": {"electrons_per_atom": 0.9, "centre_eV": -5.55, "lower_mark_eV": -12.3, "upper_mark_eV": -3.1}, "In 5p": {"electrons_per_atom": 1.5, "centre_eV": null, "lower_mark_eV": null, "upper_mark_eV": -1.3}, "S 3p": {"electrons_per_atom": 4.7, "centre_eV": -1.86, "lower_mark_eV": -4.6, "upper_mark_eV": -0.3}}, "shares_within_0.3_eV_of_the_valence_band_top_percent": {"S 3p": 96, "In 5p": 1, "the rest": 2}, "shares_within_0.3_eV_of_the_conduction_band_bottom_percent": {"In 5s": 45, "S 3p": 23, "In 5p": 7, "the rest": 24}, "shares_of_the_highest_filled_state_percent": {"S 3p": 97, "the rest": 2}, "shares_of_the_lowest_empty_state_percent": {"In 5s": 46, "S 3p": 14, "In 5p": 6, "the rest": 34}}, "structure": {"cell": {"a": 19.122, "b": 3.883, "c": 9.346, "beta": 103.11}, "sites": [["Rb", "2a", 0, 0, 0], ["In", "2d", 0, 0.5, 0.5], ["In", "4i", 0.1484, 0, 0.4224], ["In", "4i", 0.2111, 0, 0.8389], ["S", "4i", 0.0837, 0, 0.6313], ["S", "4i", 0.2634, 0, 0.3469], ["S", "4i", 0.3345, 0, 0.0209], ["S", "4i", 0.4264, 0, 0.705]], "relaxed_in": "r²SCAN", "starting_structure": "a calculated one from the Materials Project"}, "ground_state": {"method": "r²SCAN", "program": "our DFT code", "energy_above_hull_meV_per_atom": 0, "magnetic_order": "none"}, "notes_on_the_results": {"notes": ["Part of In 5p lies far down, among the s bands, which pull its lower mark down to −12.4 eV, and can pull its centre too, which comes out at −5.60 eV, so neither is given as a value.", "The highest energy at which Rb 4p holds most of the states is −10.11 eV, and the next band begins 4.40 eV above that."]}, "run_times": {"this_property": ["Our DFT code, r²SCAN single point with density of states (14 atoms, 147 k-points, 1,350-point k-mesh for the density of states): 49 s on 16 vCPUs (AMD EPYC)."]}}